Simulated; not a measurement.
{"formula": "Rh2PtZn3", "space_group": "P4/mmm", "property": "electric field gradients and quadrupole couplings", "method": {"name": "r²SCAN", "program": "dft", "known_error": "These runs use's own PAW data, which differ from the ground state's."}, "notes": ["The gradients are for atoms at rest. Vzz is the tensor's principal value of largest size. A coupling is the size of eQVzz/h, for the isotope's tabulated quadrupole moment Q (Stone, IAEA, INDC(NDS)-0833, 2021). A site's number counts its element's sites in the structure's order.", "Spin–orbit coupling is left out, which can move the gradients at and beside Pt. In our tests it moved some heavy elements' by next to nothing, and Bi's in Bi₂Se₃ by over half.", "We haven't compared a gradient at Pt with measurement, so the known error doesn't cover it."], "caution": "Some of these results are doubtful; see the notes after them.", "values": {"sites": {"Rh": {"Vzz_1e21_V_per_m2": 0.85, "asymmetry": 0.0}, "Pt": {"Vzz_1e21_V_per_m2": -5.28, "asymmetry": 0.0, "Vzz_axis": "along c"}, "Zn1": {"Vzz_1e21_V_per_m2": -0.05, "asymmetry": 0.0, "isotope": "67Zn", "quadrupole_coupling_size_MHz": 0.155, "highest_NQR_line_MHz": 0.046}, "Zn2": {"Vzz_1e21_V_per_m2": 0.22, "asymmetry": 0.0, "isotope": "67Zn", "quadrupole_coupling_size_MHz": 0.641, "highest_NQR_line_MHz": 0.192}}}, "structure": {"cell": {"a": 3.006, "c": 8.981}, "sites": [["Rh", "2g", 0, 0, 0.3353], ["Pt", "1a", 0, 0, 0], ["Zn", "1d", 0.5, 0.5, 0.5], ["Zn", "2h", 0.5, 0.5, 0.1742]], "relaxed_in": "r²SCAN", "starting_structure": "a calculated one from the Alexandria database"}, "ground_state": {"method": "r²SCAN", "program": "dft", "energy_above_hull_meV_per_atom": 19, "magnetic_order": "none"}, "notes_on_the_results": {"notes": ["By Löwdin's projections in the DFT code, Pt's d orbitals hold 9.32 electrons, and dxy + dx²−y² − (dxz + dyz)/2 − dz² is +0.01, with z along the axis of Vzz. These counts move charge from anions to cations, so they compare only between sites with like neighbours, and to about 0.03 electron. A positive imbalance makes Vzz more positive, but uneven p orbitals, which aren't counted, often outweigh it.", "The gradient at Pt is what is left of large parts that cancel.", "At Rh, Zn1 and Zn2, a coarser mesh of k-points may change the gradient by up to a quarter, or by 0.04 × 10²¹ V/m² where it is small.", "The remaining notes are on the crystal's structure and ground state.", "Another structure of this formula, one from Alexandria in space group P-3m1, lies 19 meV per atom below the crystal."]}, "run_times": {"this_property": ["r²SCAN single point with electric field gradients (6 atoms, 4,704 k-points): 35 s on 4 vCPUs (Intel Xeon).", "r²SCAN single point with electric field gradients on a coarser k-mesh as a check (6 atoms, 2,250 k-points): 46 s on 4 vCPUs (Intel Xeon).", "r²SCAN single point (6 atoms, 1,024 k-points): 17 s on 4 vCPUs (AMD EPYC).", "Together these used 6.5 vCPU-minutes."]}}